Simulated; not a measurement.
{"formula": "SiC", "space_group": "P3m1", "property": "surface energy and band edges", "of": {"face": "(1 0 -1 0)", "terminations": ["SiC (out of Si3C3), with Si3C3 at 0.89 Å beneath it as cut", "Si2C2 (out of Si3C3), with Si4C4 at 0.89 Å beneath it as cut"]}, "method": {"name": "r²SCAN on a slab, with HSE06 for the band edges that are marked so", "program": "dft", "known_error": "In our tests on ten faces, ionisation energies were on average 0.4 eV off in HSE06 and 0.8 in r²SCAN, and up to 1.1 and 1.7 too low (MgO), and seven faces' affinities 0.3 and 0.4 eV off on average, and up to 0.9 and 1.2; the surface energy is untested."}, "notes": ["The band edges given are the crystal's own.", "Broken Si–C bonds may be left dangling, and a face that rebonds can have a far lower energy and other band edges.", "The surface stress is rough: in our test on one face of a metal, it went from 0.8 to 1.9 N/m with the mesh and the thickness.", "The cut shares one plane's atoms unevenly between the two sides, and a face that ends in a whole plane can have very different values.", "The cut breaks 12.9 Si–C (1.88 to 1.89 Å) bonds per nm², for the two new faces together.", "The slab's two sides differ, so its energy and stress are their means, and any pair of numbers is in the order of the terminations.", "The slab is bare and stoichiometric. A learned potential (PET-OMat) chose its cut and starting positions, from which r²SCAN relaxed it, with its middle held. A reconstruction may have been missed.", "The remaining notes are on the crystal's structure and ground state.", "The gap in r²SCAN is typically 20 to 30% too narrow, by our tests."], "caution": "Some of these results are doubtful; see the notes after them.", "structure": {"cell": {"a": 3.078, "c": 25.182}, "sites": [["Si", "1a", 0, 0, 0], ["Si", "1a", 0, 0, 0.2001], ["Si", "1a", 0, 0, 0.4001], ["Si", "1a", 0, 0, 0.6002], ["Si", "1b", "1/3", "2/3", 0.1001], ["Si", "1b", "1/3", "2/3", 0.5002], ["Si", "1b", "1/3", "2/3", 0.8001], ["Si", "1c", "2/3", "1/3", 0.3001], ["Si", "1c", "2/3", "1/3", 0.7], ["Si", "1c", "2/3", "1/3", 0.9001], ["C", "1a", 0, 0, 0.075], ["C", "1a", 0, 0, 0.275], ["C", "1a", 0, 0, 0.4751], ["C", "1a", 0, 0, 0.6752], ["C", "1b", "1/3", "2/3", 0.1753], ["C", "1b", "1/3", "2/3", 0.5754], ["C", "1b", "1/3", "2/3", 0.8753], ["C", "1c", "2/3", "1/3", 0.3753], ["C", "1c", "2/3", "1/3", 0.775], ["C", "1c", "2/3", "1/3", 0.9751]], "relaxed_in": "r²SCAN", "starting_structure": "a measured one from the Crystallography Open Database", "slab": {"atoms": 120, "thickness_A": 16.0, "surface_cell": {"a": 3.08, "b": 25.18, "gamma": 90.0}}}, "values": {"mean_surface_energy_J_per_m2": 3.47, "ionisation_energy_eV": [5.91, 5.85], "electron_affinity_eV": [3.53, 3.48], "ionisation_energy_hse06_eV": [6.21, 6.16], "electron_affinity_hse06_eV": [3.31, 3.26], "work_function_eV": [4.78, 4.72], "mean_tensile_surface_stress_averaged_over_directions_N_per_m": -0.4, "outer_atoms_move_out_from_slab_middle_A": [{"Si": -0.2, "C": -0.16}, {"Si": -0.19, "C": -0.14}]}, "measured": ["Measured on SiC (4H, P63mc): electron affinity 3.2 eV.", "Measured on SiC (6H, P63mc): electron affinity 3.8 eV.", "Measured on SiC (α (hexagonal), P63mc): electron affinity 3.3 eV.", "Measured on SiC (4H, P63mc): electron affinity 3.4 eV.", "Measured on SiC (4H, P63mc): electron affinity 3.8 eV (approximate value).", "Measured on SiC (6H, P63mc): electron affinity 3.7 eV (300 K).", "Measured on SiC (cubic, F-43m): ionisation energy 7 eV (photoemission threshold).", "Measured on SiC (phase not stated): ionisation energy 6.46 eV (p-type; sum of electron affinity and band gap).", "Measured on SiC (hexagonal, P63mc): mean surface energy 3 J/m².", "Measured on SiC (phase not stated): mean surface energy 2.8 J/m² (ceramic).", "Measured on SiC (phase not stated): work function 3.5 eV (effective Richardson value, thermionic emission).", "Measured on SiC (hexagonal (listed as wurtzite), P63mc): work function 4.4 eV.", "Measured on SiC (4H, P63mc): work function 4.5 eV.", "Measured on SiC (hexagonal, P63mc): work function 4.4 eV (300 K).", "Measured on SiC (phase not stated): work function 4.4 eV."], "ground_state": {"method": "r²SCAN", "program": "dft", "energy_above_hull_meV_per_atom": 0, "magnetic_order": "none"}, "notes_on_the_results": {"notes": ["The slab has no gap, because its faces have states of their own or charge passes between them. Moments or a larger reconstruction could open a gap and lower the energy.", "HSE06 was run on a mesh that is coarse for a slab with no gap, so its band edges are less sure."]}, "run_times": {"this_property": ["The learned potential PET-OMat, first guess at the structure, which DFT may not use (20 atoms): 12 s on 4 vCPUs (AMD EPYC).", "The learned potential PET-OMat, screening and relaxations of candidate slabs, 5 runs: from 54 s (at most 128 atoms, 1 face) to 3.9 min (at most 200 atoms, 7 faces) on 16 vCPUs (AMD EPYC), summing to 11 min.", "r²SCAN relaxation in a fixed cell, 5 runs (cell with vacuum): from 23 s (140 atoms, 4 k-points, 5 steps) to 2.5 min (220 atoms, 5 k-points, 4 steps) on 16 vCPUs, summing to 7.8 min.", "r²SCAN single point, 15 runs: from 12 s (80 atoms, 7 k-points, cell with vacuum) to 5.3 min (120 atoms, 54 k-points, cell with vacuum) on 16 vCPUs, summing to 18 min.", "r²SCAN single point, 6 runs: from 10 s (20 atoms, 49 k-points) to 68 s (20 atoms, 264 k-points) on 4 vCPUs (Intel Xeon), summing to 3.8 min.", "r²SCAN single point with band energies (220 atoms, 12 k-points, bands at 14 k-points, cell with vacuum): 10 min on 16 vCPUs (Intel Xeon).", "r²SCAN single point with band energies, 2 runs (20 atoms, bands at 1 k-point): 9 s (49 k-points) and 12 s (64 k-points) on 4 vCPUs (Intel Xeon).", "HSE06 single point, 3 runs: from 28 s (20 atoms, 64 k-points) to 4.9 min (80 atoms, 7 k-points, cell with vacuum) on 16 vCPUs, summing to 8.4 min.", "Together these used 15 vCPU-hours.", "These runs were for 5 cuts of its faces together."]}}